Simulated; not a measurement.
{"formula": "TiNi7Sb2As2", "space_group": "I4/mmm", "property": "relaxed structure and formation energy", "method": {"name": "r²SCAN", "program": "dft", "known_error": "On compounds other than oxides and halides in our tests, it missed measured formation enthalpies by 0.06 eV per atom and volumes by 1.6% on average. Its competing phases and elements may have used any of our builds. Put on one zero, their energies agreed within 0.13 meV per atom in nine of ten, but about one magnetic run in fifty ended in another state."}, "notes": ["A learned potential took the relaxation's first steps, and DFT finished it. No distortion of lower symmetry was looked for, except any that an order of spins or orbitals brings, so the crystal may be unstable against one.", "The values with spin–orbit coupling rest on a further run, with no atom moved. All the others leave it out.", "The hull is built from a list of measured and predicted phases of these elements, in the same method. Most of those were relaxed by a learned potential and then loosely by DFT, which in a few left the potential's cell as it was.", "In our tests the cohesive energies of 22 transition metals missed by 0.4 eV per atom on average, and a compound carries its elements' errors in proportion.", "The states at the Fermi level are averaged over about 0.1 eV.", "A label such as Ni1 counts that element's sites, in the structure's order.", "Our list of phases has no other structure of this formula, so none was compared."], "values": {"formation_energy_eV_per_atom": -0.284, "energy_above_hull_meV_per_atom": 78, "cohesive_energy_eV_per_atom": 4.29, "band_gap_eV": 0.0, "states_at_fermi_level_per_eV_per_atom": 0.39, "unenhanced_sommerfeld_coefficient_mJ_per_K2_per_mol_of_atoms": 0.92, "density_g_per_cm3": 7.72, "volume_Å3_per_atom": 15.27, "magnetic_order": "none", "formation_energy_with_spin_orbit_eV_per_atom": -0.283, "band_gap_with_spin_orbit_eV": 0.0, "states_at_fermi_level_with_spin_orbit_per_eV_per_atom": 0.39, "dimensions_of_bonding": 3, "is_polar": false, "nearest_neighbours_Å": {"Ni–As": 2.3, "Ni–Ni": 2.53, "Ti–Ni": 2.53, "Ni–Sb": 2.58}, "neighbours": {"Ti": "12 Ni (8 at 2.53 and 4 at 2.54 Å) [cuboctahedron]", "Ni1": "8 Ni at 2.53 Å and 4 Ti at 2.54 Å [cuboctahedron]", "Ni2": "1 As at 2.30 Å and 5 Sb (4 at 2.58 and 1 at 2.59 Å)", "Ni3": "2 As at 2.32 Å, 2 Ti at 2.53 Å and 6 Ni (2 at 2.53 and 4 at 2.54 Å)", "Sb": "5 Ni (4 at 2.58 and 1 at 2.59 Å) [square pyramid]", "As": "5 Ni (1 at 2.30 and 4 at 2.32 Å)"}, "shortest_distances_of_other_pairs_Å": {"Sb–Sb": 3.32, "Ti–Ti": 3.6}, "lowest_mixture_of_other_formulas": [{"formula": "Ni12As5", "space_group": "I4/m", "share_of_atoms": 0.349, "formation_energy_eV_per_atom": -0.224, "structure_is_by_analogy": true}, {"formula": "NiSb", "space_group": "P6_3/mmc", "share_of_atoms": 0.333, "formation_energy_eV_per_atom": -0.255, "structure_is_from": "the Materials Project"}, {"formula": "Ti3Ni4As4", "space_group": "Pm", "share_of_atoms": 0.176, "formation_energy_eV_per_atom": -0.76, "structure_is_from": "OQMD"}, {"formula": "TiNi3", "space_group": "P6_3/mmc", "share_of_atoms": 0.142, "formation_energy_eV_per_atom": -0.465, "structure_is_from": "the Materials Project"}], "energy_above_that_mixture_meV_per_atom": 78}, "structure": {"cell": {"a": 3.598, "c": 28.31}, "sites": [["Ti", "2a", 0, 0, 0], ["Ni", "2b", 0, 0, 0.5], ["Ni", "4e", 0, 0, 0.3038], ["Ni", "8g", 0, 0.5, 0.0629], ["Sb", "4e", 0, 0, 0.2123], ["As", "4e", 0, 0, 0.3851]], "relaxed_in": "r²SCAN", "before_relaxation": {"source": "a calculated one from the Alexandria database", "space_group": "I4/mmm", "cell": {"a": 3.629, "c": 28.597}, "sites": [["Ti", "2a", 0, 0, 0], ["Ni", "2b", 0, 0, 0.5], ["Ni", "4e", 0, 0, 0.3035], ["Ni", "8g", 0, 0.5, 0.0631], ["Sb", "4e", 0, 0, 0.2124], ["As", "4e", 0, 0, 0.3845]]}}, "notes_on_the_results": {"notes": ["The formation energy is relative to ω-Ti (lower in r²SCAN than its usual form), ferromagnetic fcc Ni, rhombohedral Sb and black As (not its usual form).", "No lower state came from starting with parallel or opposed spins."]}, "run_times": {"relaxation_and_ground_state": ["The learned potential PET-OMat, first guess at the structure, which DFT may not use (12 atoms): 11 s on 4 vCPUs (Intel Xeon).", "r²SCAN single point, 7 runs (12 atoms): from 8 s (200 k-points, light settings) to 27 s (200 k-points, spin-polarised, light settings) on 4 vCPUs (Intel Xeon), summing to 1.9 min.", "r²SCAN single point, 3 runs (24 atoms, 100 k-points, spin-polarised, light settings): 25 to 29 s each on 16 vCPUs, summing to 81 s.", "r²SCAN relaxation (12 atoms, 256 k-points, 5 steps): 14 s on 16 vCPUs (Intel Xeon).", "r²SCAN single point with band energies (12 atoms, 256 k-points, bands at 151 k-points): 15 s on 16 vCPUs (Intel Xeon).", "r²SCAN single point with density of states (12 atoms, 121 k-points, 968-point k-mesh for the density of states): 16 s on 4 vCPUs (AMD EPYC).", "r²SCAN+SOC single point with density of states (12 atoms, 121 k-points, 968-point k-mesh for the density of states): 47 s on 16 vCPUs (Intel Xeon).", "Together these used 51 vCPU-minutes."]}}